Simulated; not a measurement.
{"formula": "Ti4CoGa3", "space_group": "P4/mmm", "property": "plasma frequency and Fermi velocity", "method": {"name": "r²SCAN", "program": "The DFT code and BoltzTraP2 26.3.1", "known_error": "In our tests on 28 metals, its plasma frequencies missed the measured ones by 13% in the median and were mostly too high, most of all in the magnets Fe and FeSn, at 1.7 and 2.6 times the measured."}, "notes": ["BoltzTraP2 interpolated the bands from 1575 irreducible k-points. The sums over the Fermi surface are at 300 K, without spin–orbit coupling. The plasma frequency is Drude's, unscreened. All electrons are taken to have one mean free path λ, which isn't calculated. Correlations that make electrons heavier are left out.", "These are the figures of the magnetic order that is given, and can change much with that order.", "The remaining notes are on the crystal's structure and ground state.", "r²SCAN puts the magnetic metals Cr, Fe and Co too low in energy beside many of their compounds, so one that has been made can seem unstable, most of all where that element is among its competing phases.", "r²SCAN can give a metal moments that are too large, or that the real one lacks, and can choose the wrong order."], "caution": "The crystal's structure or ground state is in some doubt; see the notes after the results.", "values": {"plasma_frequency_eV": 3.21, "rms_fermi_velocity_1e5_m_per_s": 3.07, "resistivity_times_mean_free_path_1e-16_ohm_m2": 15.5, "lowest_plasma_frequency_eV": 1.7, "highest_plasma_frequency_eV": 3.75, "resistivity_times_mean_free_path_along_best_axis_1e-16_ohm_m2": 11.4, "resistivity_times_mean_free_path_along_worst_axis_1e-16_ohm_m2": 58.1}, "structure": {"cell": {"a": 2.827, "c": 14.941}, "sites": [["Ti", "2g", 0, 0, 0.1075], ["Ti", "2g", 0, 0, 0.3684], ["Co", "1c", 0.5, 0.5, 0], ["Ga", "1d", 0.5, 0.5, 0.5], ["Ga", "2h", 0.5, 0.5, 0.239]], "relaxed_in": "r²SCAN", "starting_structure": "a calculated one from the Alexandria database"}, "ground_state": {"method": "r²SCAN", "program": "dft", "energy_above_hull_meV_per_atom": 61, "magnetic_order": "antiferromagnetic", "kind_of_order_is_decided_in_this_method": false}, "notes_on_the_results": {"notes": ["The plasma frequency is 3.75 eV in the ab plane and 1.70 along c, with a root mean square of 3.21. On their own k-mesh, these sums have 0.63 states per eV and atom at the Fermi level.", "The resistivity times λ is 11.4 × 10⁻¹⁶ Ω m² in the ab plane and 58.1 along c, with a harmonic mean of 15.5.", "The remaining notes are on the crystal's structure and ground state.", "The magnetic order is undecided, since the lowest states are too close to rank with confidence."]}, "run_times": {"this_property": ["r²SCAN single point with band energies, 10 runs (16 atoms, 392 k-points, spin-polarised): from 24 s (bands at 49 k-points) to 76 s (bands at 320 k-points) on 16 vCPUs, summing to 8.7 min.", "BoltzTraP2, band interpolation and Boltzmann transport, 4 runs (16 atoms, 26 bands): from 6 s (135 irreducible k-points) to 37 s (1,575 irreducible k-points) on 4 vCPUs (AMD EPYC), summing to 62 s.", "Together these used 2.4 vCPU-hours."]}}